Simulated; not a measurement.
{"material": "amorphous SiO₂/largely crystalline HfO₂ with an oxide layer of 75% Zr and 25% Ta", "family": "dipole layers between amorphous silica and largely crystalline hafnia", "design": {"dopant": "Zr", "codopant": "Ta", "share": 25}, "added_cations_1e14_per_cm2": {"Ta": 1.81, "Zr": 5.44}, "method": "Learned potentials made this structure. NEP89 quenched the two films, and PET-MAD relaxed them, and then, with every mass set to 25 u, melted the middle of the stack at 5000 K, held it at 3200 K for 4.5 ps, cooled it to 1400 K in 9 ps and then to 100 K, and relaxed it. r²SCAN in our DFT code at 500 eV (PAW, Γ point, dipole correction) then relaxed it for up to 12 steps, towards 0.12 eV/Å. Atoms tagged 0 stayed where the potentials put them, and those tagged 2 moved as one body. The undoped stacks' and crystalline oxides' values were calculated beforehand in our DFT code, with the same PAW files. A threshold shift is the vacuum step of a blank, which is the same stack with a layer of HfO₂, less this stack's.", "check_against_measurements": {"summary": "This method missed its check against measured shifts twice. At first, against the stack with no layer, only three of La, Al, Y, Mg and Sc had the right sign, where four were asked. The blank was brought in after that, and Ti, Ta, Sr and three lanthanides were tried, the last with Y standing in for them in the melt. Differences between layers were then 0.32 V off (root mean square), where 0.25 was allowed and predicting no change gives 0.44. Against the blank, ten of the 11 shifts were too negative, and two of the three measured as positive weren't reproduced. The most negative shift was about twice the largest reported for it, and for the four new elements with negative measured shifts, differences were no better than predicting none. So the check supports a large change's direction, and not its size. Most measured doses are unknown, and two values are inferred from abstracts. The other elements, and the gap, thickness and energy, are unchecked.", "properties": {"threshold shift": {"bar": "missed, with differences between layers 0.32 V off, where 0.25 was allowed and predicting no change gives 0.44, and two of three measured positive shifts not reproduced", "least_change_taken_as_resolved": "0.75 V"}}}, "limits": "There is no silicon channel, gate metal or fixed charge, and the layer was put at the interface by hand. The potentials have no explicit long-range electrostatics. PET-MAD's energies favour large dipoles more than r²SCAN's do, so it probably exaggerates differences between layers. The slab's free faces can set its gap. The melt's height is fixed by an assumed volume for each oxide, which the added thickness mostly repeats.", "zero_of_the_shifts": "The blank only adds HfO₂ to HfO₂, which should shift nothing, yet its vacuum step lies 0.26 ± 0.05 V from that of the stack with no layer, for an unknown cause. So the zero of these shifts is unsure by about that much, and those from the blank were mostly more negative than the measured ones. This layer's mean shift is negative from the blank and positive from the stack with no layer, so the calculation doesn't show which way it moves a threshold.", "cells": 127, "threshold_shift_V": {"mean": -0.126, "standard_error": 0.059}, "added_thickness_angstrom": {"mean": 2.827, "standard_error": 0.022}, "slab_gap_r2SCAN_plus_HSE06_opening_eV": {"mean": 4.919, "standard_error": 0.045}, "energy_per_cation_from_crystalline_oxide_eV": {"mean": 0.351, "standard_error": 0.035}, "single_cells_shifts_V": [0.08, -0.05, -1.31, -0.33, -0.05, 0.87, 0.36, -0.43, -0.81, 0.04, -0.22, -0.04, -0.03, 0.24, -2.07, -0.97, -0.03, -0.43, -2.01, 0.71, -0.81, -0.71, 0.81, 0.31, -1.1, 0.41, 0.54, -0.6, -0.44, 0.6, 0.32, -0.17, -0.49, 1.53, 0.28, 0.46, -1.4, 0.22, 0.55, -1.62, 0.03, 0.62, 0.14, -0.33, -0.22, 0.47, -0.24, 0.67, 0.14, -0.62, -1.08, 0.28, 0.37, -0.09, -0.13, 0.68, -0.43, -0.95, 0.02, 0.58, 0.0, 0.08, -0.84, -0.88, 0.29, 0.11, -0.29, -0.23, 0.94, -0.56, -0.74, 0.54, -1.67, -0.3, -0.64, 0.27, 0.01, -0.97, -0.83, -0.25, 1.1, -0.2, 0.49, 0.37, -0.3, 0.41, 0.39, 0.13, 0.21, -0.28, -1.14, -0.19, 0.69, 0.21, 0.81, -0.72, 0.66, 0.22, -1.43, -0.68, -0.96, -0.09, 0.61, -0.19, 0.13, 0.39, 0.22, -0.23, 0.33, -1.1, -1.54, 0.69, -0.4, -0.04, -0.25, -0.16, 0.06, -0.37, -0.27, -1.22, -0.38, 0.73, 0.02, -0.4, 0.49, 0.62, 0.35], "report": "Means over 127 cells, each ± its standard error. Learned potentials melted, quenched and relaxed them, and r²SCAN relaxed their middles further.\nLeft out: 1 because the gap was under 0.2 eV.\nThreshold shift from the blank: −0.13 ± 0.06 V. Single cells scatter by 0.66 V, with quartiles of −0.43, −0.04 and +0.35 V.\nThat is a dipole of −0.05 ± 0.02 D for each added cation, counted positive where the hafnia's side is positive.\nFrom the stack with no layer, the shift would be +0.14 ± 0.07 V. The check against measurements didn't settle which zero is better. Of its oxygens, 21% also bind Si and 53% Hf. Its depths have a standard deviation of 1.7 Å.\nZr: effective coordination number 5.0, with Zr–O bonds of 2.06 Å. Of its oxygens, 34% also bind Si and 53% Hf. Its depths have a standard deviation of 1.8 Å.\nAgainst the stack with no layer, Si–O–Si bridges change by −1.9 ± 0.2 a cell, and oxygens on just one Si by +3.8 ± 0.3. Against the blank, whose HfO₂ itself opens about two bridges, they change by +0.2 ± 0.2 and −0.3 ± 0.4.\nCells with an O–O bond: 1.\nThickness added to the stack with no layer: +2.83 ± 0.02 Å. The melt was held 2.80 Å taller, by an assumed 38.5 Å³ for each added cation with its oxygen, so this thickness mostly repeats an input.\nGap of the whole slab: 4.92 ± 0.05 eV, against 5.09 in the blank. It is r²SCAN's mean of 3.84 eV, plus the 1.08 eV that HSE06 adds in 4 of the cells.\nIn r²SCAN the highest filled state lies 94% on O, with 33% in the two unmelted outer layers. In r²SCAN the lowest empty state lies 36% on O, 27% on Ta, 18% on Zr, 16% on Hf, with 15% in the two unmelted outer layers. A state's shares are as our DFT code divides it among the atoms, and another division would give other shares.\nEnergy to take in a cation from Ta₂O₅ (space group 15, relaxed in r²SCAN in VASP) and ZrO₂ (space group 14, relaxed in r²SCAN in VASP): +0.35 ± 0.03 eV. It includes what the fast quench leaves in the glass.\nr²SCAN's root mean square force on the melted atoms was 0.16 eV/Å before it relaxed them. The largest force left in a cell has a median of 0.10 eV/Å, and is at most 2.05.", "run_times": ["melt and quench of 2 cells with the learned potential PET-MAD, 64 runs (169 atoms): 3,575 to 5,745 s each on 4 vCPUs (AMD EPYC).", "r²SCAN relaxation in our DFT code, 128 runs (169 atoms): 101 to 1,097 s each on 16 vCPUs (AMD EPYC, Intel Xeon).", "HSE06 single point in our DFT code, 4 runs (169 atoms): 649 to 826 s each on 16 vCPUs (AMD EPYC, Intel Xeon)."]}